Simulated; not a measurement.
{"film": "Ti5Si3", "face": "Ti₅Si₃(0001)", "precursor": "Ti(C6H6)2", "co_reactants": ["SiH3N(CH3)2"], "abbreviations": {"C6H6": "benzene, C6H6"}, "about": "A calculated cycle of thermal atomic layer deposition (ALD), in growth on one face of the film itself, so it says nothing of nucleation on another material. Its values are calculated, and use a measurement only where they say so. The precursor and the process may never have been tried, and volatility wasn't calculated. * marks an adsorbed species, (g) a gas and (s) a solid. Formulas show which atoms are joined, and no multiple bonds.", "caveat": "In rev-vdW-DF2's tests of this slab with Cl, CO and an adatom, a finer k-mesh than the energies' moved an energy of adsorption by up to 0.005 eV (0.2%), and more held layers by 0.08 eV (3.8%), where the percentages are of those energies' mean size. The moments lie in the slab's held underside, and the calculated crystal has none. They vary by a few μB a cell with the method and the k-mesh, at little cost in energy. r²SCAN+rVV10 would make the clean slab a stronger magnet, and 10 meV an atom lower than without spin, but that state isn't used.", "series": ["Thermal ALD on Ti₅Si₃(0001) with SiH3N(CH3)2, in which the metal's precursor changes", "Thermal ALD on Ti₅Si₃(0001) from Ti(C6H6)2, in which the co-reactant changes", "Thermal ALD from Ti(C6H6)2 and SiH3N(CH3)2, in which the film or its face changes"], "conditions": "Ti(C6H6)2 at 10 Pa for 2 s, then SiH3N(CH3)2 at 100 Pa for 10 s, each followed by 5 s in vacuum.", "method": {"slab": "The slab was cut from the crystal at rev-vdW-DF2's lattice (a = 7.444, c = 5.105 Å), and is 7.7 Å thick, with its lowest 53% of atoms held and Si and Ti outermost. In rev-vdW-DF2 it had the lowest surface energy of 13 endings of 3 low-index faces that aren't polar, each in its smallest cell, at chemical potentials midway between those of the film's equilibria with its two neighbouring solids. It's a magnet in rev-vdW-DF2, with up to 0.3 μB on an atom, and the learned potentials that proposed its structures take no spin.", "dft": "Plane-wave PAW DFT in our DFT code. Each adsorbed fragment and each step was calculated alone on a slab about 11 to 14 Å wide. Learned potentials proposed poses and paths, and rev-vdW-DF2 gave the structures and the adsorbates' harmonic vibrations. r²SCAN+rVV10, optB88-vdW and RPBE are single points on those. optB88-vdW is close kin to rev-vdW-DF2, so their agreement shows little. RPBE has no dispersion, and can leave a molecule unbound on those structures, which acts as a false barrier to its landing, so its kinetics means little for bulky precursors. r²SCAN+rVV10 would make this slab a magnet, so for states with a moment it ran without spin, and rev-vdW-DF2's change with spin was added. ", "network": "The steps were listed by rule: the loss of each ligand, the scissions of small fragments, chosen transfers of H and of ligands, and the ways to volatile products. A step outside that list may be faster. A metal complex or silane that any of our cycles doses is taken only in the pose in which it lands, even where a step makes it on the face. Some have a form that is lower by 0.2 to about 2 eV, so such a step can be far too slow. A larger ligand breaks down only by the one or two routes that a rough search with the learned potential PET-MAD found easiest, and takes H in one order. That choice matters: for one Ru precursor, adding other cycles' carbon fragments cut the growth 7 to 600 times, and the precursor's own deposition thousands of times.", "rates": "Harmonic transition-state theory, on the adsorbates' own modes less a saddle's lowest, with those under 50 cm⁻¹ raised to that, and ideal gases with their full entropy. There's no tunnelling, and equivalent paths count once. Diffusion and a molecule's landing in its adsorbed state are assumed to have no barrier. An atom joins or leaves a solid, with no barrier, as a bare adatom. On a flat face a lone one usually lies well above the solid, so the last ligand may leave more easily at a real step or island. A metal atom can also do so with one of the face's O, as at a kink, and in a further run with one halogen. Either can give etching, which may or may not be real. Where DFT's layers of a compound film's own elements, or of Al or Zn, gather into islands, atoms also pass straight between those and the solids, which can speed etching as well as growth, though a step's values are a lone adatom's. Other atoms first have to leave theirs.", "simulation": "Our own mean-field rate equations, with 15 sites a nm² and nothing fitted to measurements, ran from the clean face for up to 100 cycles. Residues can go on building up for thousands, so even a growth that isn't marked as still changing may later fall, or stop. By-products never return, one with a metal, Si or B but no C or H leaves no faster than its vapour pressure in that functional allows (where it isn't also a reactant, and the calculated solids and 100 Pa of O2 can make it up; RPBE's is often many powers of ten above the others', and can give false etching), and the face keeps its structure. In a cycle, residues stay on top and block the face, and a solid that their chemical potentials favour is only noted. The precursor was also run by itself, on the steps that all its cycles on this face share, and once more with its metal's carbides, nitrides, oxides and phosphides free to grow and one atomic layer of the film within reach. Any carbon of its own can also become graphite, with no barrier, in a third such run, and in no other. In those three its own O, and its N except on a nitride, are crowded as its other fragments are. No other solid has a surface of its own, so the model can miss the growth of an oxide that ends a real window. The cycles ended sooner only where they repeated exactly, or were very slow to integrate. Any others are marked as still changing if their deposit varied by over 5% plus 0.005 atoms a nm² in the last 30, unless they swing. A swing's mean can depend on the time steps. The metal and each calculated compound of the film's two elements can grow, with no barrier to nucleation or to mixing, though a bare metal atom reaches a compound only through its pure solid, and one atomic layer of the earlier film can react in each cycle, or in the whole of a reactant's run by itself. Many windows rest on that depth. Si or B that nothing takes up stays adsorbed, so its dose limits itself by assumption. Bare foreign adatoms that are under 1e-20 a site name no solid, unless the face also holds islands of them, or bare carbon chains.", "crowding": "A fragment's binding weakens as in DFT's layers of it, or of one with the same two or more atoms other than H, and steeply beyond the densest, which a small cell can make too sharp for a large ligand. Any other, and NH3, is raised by the layer's spreading pressure times its van der Waals footprint, and if it's volatile by at most its binding. Any attraction in DFT's layers is left out, unless single atoms gather into islands. A gas with a calculated vapour pressure counts as volatile above 1e-4 Pa, a sharp switch that can itself start or stop the growth. Only this cycle's own layers lend their curves, so another cycle on this face may crowd the same fragment differently. A molecule that may lie on top of the layer takes almost no room, so one that evaporates slowly can pile up past a layer. A metal complex's saddle is raised as its reactants are, and any other by the mean of its two sides. There are no hydrogen bonds between unlike species, so NH3 and H2O are hindered too much. In 5678 of our rev-vdW-DF2 calculations of a fragment or a saddle in a layer of another, made after this rule was chosen, the mean rise was 0.52 eV, and 0.80 eV by this rule, whose mean error was 0.50 eV (77% of the rises' mean size). 40% of those layers were of O, CO, Cl or F, and 75% on pure metals. A full layer can jam, since a step's products need their whole size in it, which can give a false lack of growth. Growth can be very sensitive to those sizes: making one residue 7% smaller cut one cycle's a hundredfold, and giving fragments that differ only in H their own sizes, in place of one, moved some onsets by over 200 K, in several functionals alike. The model also assumes that H crowds only H, that bare metal atoms crowd only each other, that a co-reactant's own O, N, halogen, Si, B, Al or Zn species crowd only each other (but for O beside a halide or oxide precursor), and that all the rest crowd each other. In DFT's layers those groups do crowd each other. The assumption stands in for a real layer's defects and for reactions on top of it, so the groups' amounts can add up to more than a real face holds. One further run has a single group. Where a layer was calculated in two cells, and its lone fragment binds more strongly in the wider one than in the narrower, that gain is left out, as is any smaller repulsion."}, "checks_against_measurements": ["This model missed our pass mark against published processes (70% of each outcome right, and temperatures within 50 K, better than guessing their median and 75% in order). So did an earlier version, whose cases guided its changes. It ran at its own doses, on flat faces, and is fitted to no case, but wasn't built blind to any. Growth counted, self-limited or not, at any temperature that the paper tried, unless one foreign solid stayed favoured. The figures are rev-vdW-DF2's. Its new cases are too few for a pass. Of 6 processes that grew the metal, it grew it in 3, but all of those are just old cases with one more dose. In 6 that grew an oxide or a nitride, it grew no metal, but nothing else either. For 7 precursors, its temperatures of decomposition were a mean 219 K from the published ones (42% of the absolute temperature; +162 K with its sign), or 120 K (23%; +40 K) if their carbon can become graphite, against 85 K for guessing their median. Many of the published ones are only upper bounds, and one is disputed. On the old cases, which are no test of the changes, it grew the metal in 19 of the 24 that did (RPBE in 4, and rev-vdW-DF2 in 2 if every adsorbate crowds every other), and wrongly in 3 of the 11 that didn't. It was off by 78 K (16%; +58 K) in 18 lowest reported temperatures of growth, against 47 K for guessing, and by 267 K (50%; +255 K) in 8 of decomposition, or 126 K (24%; +37 K) with graphite, against 86 K. Temperatures outside 50 to 650 °C count as those ends, and without graphite 9 of the 15 precursors didn't decompose below 650 °C. Most of the processes that grew the metal burn the ligands of Ru, Rh or Ir, and none confirms the model's growth from a chloride, or of a silicide or an aluminide.", "The model also missed our pass mark on published processes for Co, Cu, Ni, Pt, W and four nitrides, with no silicide or aluminide among them. They were listed beforehand, but the model was then changed after runs on closely related cycles, and a few weren't calculated. In rev-vdW-DF2 it grew the metal in 13 of 15 that did (7 if every adsorbate crowds every other, and 4 in RPBE), though two of those were only a Cu precursor's own decomposition. The count stayed at 13 until more of nitrogen's steps were added, which made it 14, but that came after these results had been seen, so the gain is no test. It grew the metal in just 2 of 12 more that had been set aside as poorer tests. It grew a conducting nitride in 2 of 10 that did, and only from 450 °C. Of 28 that gave an oxide, another nitride or nothing, it wrongly grew the conductor in 11 (4 with that crowding), and nothing in 14. With O₂ or O₃ as the only co-reactant, all 12 processes of Co, Cu, Ni and W really gave oxides, but it gave the metal in 7. It was off by a mean 122 K (23% of the absolute temperature; +89 K with its sign) in 11 lowest reported temperatures of growth, most of all on the nitrides, against 79 K for guessing their median. In 11 temperatures of decomposition, many only bounds and none on Cu or Ni, it was off by 264 K (51%; +264 K), or 135 K (26%; +84 K) with graphite, against 66 K. Those figures count as 650 °C the 2 that didn't grow below that, and the 7 that didn't decompose (1 with graphite).", "Against the tabulated enthalpies of 26 whole reactions of 12 precursors (halides, carbonyls and RuO₄), for each molecule of precursor, the mean absolute error was 1.57 eV (47% of the mean size) in rev-vdW-DF2, 1.59 (47%) in r²SCAN+rVV10, 1.94 (57%) in optB88-vdW and 1.76 (52%) in RPBE. Every one was too far uphill in every method, so the methods' spread doesn't show this error. VASP repeated three of them in all but RPBE, and was a further 0.05 to 0.36 eV uphill (2% to 13% of the error). In rev-vdW-DF2, 93 differences between them of over 0.3 eV (5.1 on average) were 15% off, and 95% had the right sign. So rev-vdW-DF2 missed our pass mark (0.5 eV and 15%). For 3 that burn two precursors' ligands, the mean absolute error was 5.53 eV (8.9% of the mean size) in rev-vdW-DF2, 4.46 (7.1%) in r²SCAN+rVV10, 5.67 (9.1%) in optB88-vdW and 4.88 (7.8%) in RPBE. So rev-vdW-DF2 missed our pass mark (the same).", "Against 15 barriers of small molecules on Ru, Rh, Ir and NiAl, derived from measurements (three are those of functionals that match molecular beams, one of them RPBE), the mean absolute error was 0.41 eV (46% of the mean size) in rev-vdW-DF2, 0.50 (55%) in r²SCAN+rVV10, 0.35 (39%) in optB88-vdW and 0.16 (18%) in RPBE. On average rev-vdW-DF2 put the 7 from the gas 0.56 eV (77%) too low, the 5 splittings on the surface 0.29 eV (31%) too low and the 3 recombinations 0.28 eV (22%) too high. In rev-vdW-DF2, 29 differences between them of over 0.2 eV (0.87 on average) were 58% off, and 86% had the right sign. So rev-vdW-DF2 missed our pass mark (0.2 eV and 25%, with differences under 50% off and 85% right in sign). RPBE met it. Trends between faces are barely tested. No measured case had a halogen, a precursor or a large ligand, or was on Mo or a silicide.", "Against 9 binding energies of H, O and small molecules on Ru, Rh and Ir, derived from measurements, the mean absolute error was 0.33 eV (29% of the mean size) in rev-vdW-DF2, 0.49 (43%) in r²SCAN+rVV10, 0.33 (29%) in optB88-vdW and 0.29 (25%) in RPBE. In rev-vdW-DF2, all of them were too strong. RPBE's error is mostly that of NH₃ and two alkanes, which it binds too weakly or not at all. In rev-vdW-DF2, 7 differences between them of over 0.2 eV (0.61 on average) were 25% off, and 100% had the right sign. So rev-vdW-DF2 missed our pass mark (0.2 eV and 25%, with differences under 50% off and 85% right in sign). Trends between faces are barely tested. No measured case had a halogen, a precursor or a large ligand, or was on Mo or a compound."], "this_network": {"fragments": 75, "steps": {"with a saddle": 101, "with no saddle on their lowest proposed path": 5}, "layers": 16}, "how_steps_are_given": "Each functional's list is the reaction energy and the barrier (electronic, in eV), and log10 of the rate constant per second at 200, 300 and 400 °C. All are for the bare face, and count from reactants that lie apart, so crowding changes them. A rate is the constant times each reactant's coverage, and a landing's is for one site at its dose's pressure. The bonds and the prefactor are rev-vdW-DF2's, and the prefactor goes with the electronic barrier at 300 °C. The lists of fastest steps rank only scissions, chosen transfers and desorption, and not additions or most other reverse steps, which may be faster.", "cycle": {"simulation": "rev-vdW-DF2's at 400 °C", "outcome": "no growth of Ti5Si3, with solid SiC favoured", "route": "A closed route for one unit of film, which doesn't run at any useful rate. It's pieced together from the commonest steps in any of that simulation's cycles, with a preference for taking up a co-reactant and for ordinary by-products.", "net": {"reaction": "5 Ti(C6H6)2(g) + 3 SiH3N(CH3)2(g) → Ti5Si3(s) + 10 C6H6(g) + 3 CH3NCH2(g) + 6 H2(g)", "electronic energy, and free energy at 200, 300 and 400 °C with each gas at 1 bar, in eV": {"rev-vdW-DF2": [-1.78, -9.09, -10.48, -11.87], "r²SCAN+rVV10": [-1.16, -8.47, -9.86, -11.26], "optB88-vdW": [-1.66, -8.97, -10.37, -11.76], "RPBE": [-4.71, -12.02, -13.42, -14.81]}, "agreement": "The functionals agree on the sign at 300 °C, where they differ by up to 3.56 eV, or 32% of its mean size.", "by_other_methods": {"about": "Enthalpy at 298 K, partly from measurement. The gases and the solid's free atoms are in each method, in Gaussians, with rev-vdW-DF2's vibrations. The atoms condense by their elements' measured enthalpies of sublimation (CRC Handbook, 2000), and a compound forms from its elements in rev-vdW-DF2. It has no spin–orbit coupling, whose lowering of a heavy atom would put deposition further downhill. No rate or simulation uses it. Against the tabulated enthalpies of 12 reductions of gaseous halides and oxides by H₂, the mean absolute error was 0.46 eV (20% of the mean size) in ωB97M-V, 0.55 (23%) in ωB97M(2) and 0.35 (15%) in CCSD(T). So ωB97M-V missed our pass mark (0.5 eV and 15%). On the 26 reactions by which the slabs' methods were checked, the mean absolute error was 0.72 eV (21% of the mean size) in ωB97M-V, 0.85 (25%) in ωB97M(2) and 0.32 (9.4%) in CCSD(T). On the 3 that burn ligands, the mean absolute error was 1.68 eV (2.7% of the mean size) in ωB97M-V, 1.68 (2.7%) in ωB97M(2) and 0.32 (2.1%) in CCSD(T) (on the 1 that gave a value). No scored case had Rh or Ir.", "enthalpy_at_25_°C_eV": {"CCSD(T)": -1.92, "ωB97M-V": -6.52, "ωB97M(2)": -2.62}}}, "doses": [{"dose": "Ti(C6H6)2", "sum": "5 Ti(C6H6)2(g) + 3 Si* → Ti5Si3(s) + 10 C6H6(g)", "steps": [{"step": "Ti(C6H6)2(g) → Ti(C6H6)2*", "times": "5", "rev-vdW-DF2": [-2.57, 0.0, 3.8, 3.7, 3.7], "r²SCAN+rVV10": [-2.69, 0.0, 3.8, 3.7, 3.7], "optB88-vdW": [-2.52, 0.0, 3.8, 3.7, 3.7], "RPBE": [-0.5, 0.0, 3.1, 2.3, 1.7]}, {"step": "Ti(C6H6)2* → Ti(cyclo[CCHCHCHCHCH])(C6H6)* + H*", "times": "5", "rev-vdW-DF2": [-2.62, 0.14, 12.8, 12.8, 12.8], "r²SCAN+rVV10": [-2.72, 0.12, 13.0, 13.0, 13.0], "optB88-vdW": [-2.42, 0.21, 12.0, 12.2, 12.3], "RPBE": [-1.85, 0.33, 10.7, 11.1, 11.4], "bonds_at_the_saddle": "C–H 1.43 Å", "log10_prefactor": 14.0}, {"step": "Ti(cyclo[CCHCHCHCHCH])(C6H6)* → Ti(C6H6)* + cyclo[CCHCHCHCHCH]*", "times": "5", "rev-vdW-DF2": [0.23, 1.46, -3.6, -0.7, 1.4], "r²SCAN+rVV10": [0.27, 1.55, -4.5, -1.5, 0.7], "optB88-vdW": [0.25, 1.33, -2.3, 0.4, 2.3], "RPBE": [0.06, 1.0, 1.3, 3.3, 4.8], "bonds_at_the_saddle": "Ti–C 2.53 Å", "log10_prefactor": 12.1}, {"step": "Ti(C6H6)* → Ti* + C6H6*", "times": "10", "rev-vdW-DF2": [0.37, 0.92, 3.0, 4.7, 5.9], "r²SCAN+rVV10": [0.45, 1.08, 1.2, 3.3, 4.7], "optB88-vdW": [0.41, 0.94, 2.7, 4.5, 5.8], "RPBE": [0.44, 1.05, 1.6, 3.6, 5.0], "bonds_at_the_saddle": "Ti–C 3.10 Å", "log10_prefactor": 12.8}, {"step": "C6H6* → C6H6(g)", "times": "10", "rev-vdW-DF2": [1.93, 1.93, -3.7, -0.1, 2.3], "r²SCAN+rVV10": [2.06, 2.06, -5.0, -1.2, 1.4], "optB88-vdW": [1.8, 1.8, -2.3, 1.0, 3.3], "RPBE": [0.38, 0.38, 12.9, 13.1, 13.1], "log10_prefactor": 16.9}, {"step": "Ti* + cyclo[CCHCHCHCHCH]* → Ti(cyclo[CCHCHCHCHCH])*", "times": "5", "note": "Its lowest proposed path only rose, with no saddle, so the barrier is a lower bound for that path.", "rev-vdW-DF2": [-0.35, 0.69, 6.4, 7.7, 8.6], "r²SCAN+rVV10": [-0.39, 0.68, 6.5, 7.7, 8.6], "optB88-vdW": [-0.33, 0.6, 7.4, 8.5, 9.2], "RPBE": [-0.23, 0.47, 8.8, 9.6, 10.2], "log10_prefactor": 13.7}, {"step": "Ti(cyclo[CCHCHCHCHCH])* + H* → Ti(C6H6)*", "times": "5", "rev-vdW-DF2": [0.8, 1.56, -3.3, -0.2, 1.9], "r²SCAN+rVV10": [0.77, 1.58, -3.5, -0.4, 1.7], "optB88-vdW": [0.66, 1.45, -2.0, 0.8, 2.7], "RPBE": [0.41, 0.97, 3.1, 5.0, 6.4], "bonds_at_the_saddle": "C–H 1.55 Å", "log10_prefactor": 13.5}, {"step": "Ti* → Ti(s)", "times": "5", "reaction_energy_eV": {"rev-vdW-DF2": 0.0, "r²SCAN+rVV10": -0.03, "optB88-vdW": -0.03, "RPBE": 0.03}}, {"step": "5/3 Ti(s) + Si* → 1/3 Ti5Si3(s)", "times": "3", "reaction_energy_eV": {"rev-vdW-DF2": -1.81, "r²SCAN+rVV10": -2.02, "optB88-vdW": -1.73, "RPBE": -1.91}}]}, {"dose": "SiH3N(CH3)2", "sum": "3 SiH3N(CH3)2(g) → 3 CH3NCH2(g) + 6 H2(g) + 3 Si*", "steps": [{"step": "SiH3N(CH3)2(g) → SiH3N(CH3)2*", "times": "3", "rev-vdW-DF2": [-3.05, 0.0, 5.0, 4.9, 4.9], "r²SCAN+rVV10": [-3.24, 0.0, 5.0, 4.9, 4.9], "optB88-vdW": [-2.97, 0.0, 5.0, 4.9, 4.9], "RPBE": [-1.79, 0.0, 5.0, 4.9, 4.9]}, {"step": "SiH3N(CH3)2* → SiH2N(CH3)2* + H*", "times": "3", "rev-vdW-DF2": [-1.21, 0.34, 10.2, 10.7, 11.1], "r²SCAN+rVV10": [-1.26, 0.37, 9.8, 10.4, 10.8], "optB88-vdW": [-1.16, 0.38, 9.7, 10.4, 10.8], "RPBE": [-1.1, 0.4, 9.5, 10.2, 10.6], "bonds_at_the_saddle": "Si–H 2.00 Å", "log10_prefactor": 13.7}, {"step": "SiH2N(CH3)2* → SiHN(CH3)2* + H*", "times": "3", "rev-vdW-DF2": [-0.75, 0.41, 8.8, 9.5, 10.0], "r²SCAN+rVV10": [-0.76, 0.53, 7.5, 8.4, 9.1], "optB88-vdW": [-0.73, 0.42, 8.7, 9.4, 9.9], "RPBE": [-0.67, 0.56, 7.1, 8.2, 8.9], "bonds_at_the_saddle": "Si–H 2.01 Å", "log10_prefactor": 13.1}, {"step": "SiHN(CH3)2* → SiN(CH3)2* + H*", "times": "3", "rev-vdW-DF2": [-0.63, 0.68, 6.5, 7.8, 8.6], "r²SCAN+rVV10": [-0.64, 0.76, 5.7, 7.1, 8.0], "optB88-vdW": [-0.6, 0.74, 5.9, 7.3, 8.2], "RPBE": [-0.56, 0.77, 5.6, 7.0, 7.9], "bonds_at_the_saddle": "Si–H 1.94 Å", "log10_prefactor": 13.8}, {"step": "SiN(CH3)2* → N(CH3)2* + Si*", "times": "3", "rev-vdW-DF2": [-0.31, 3.7, 5.4, 6.6], "r²SCAN+rVV10": [-0.4, 1.06, 2.5, 4.4, 5.8], "optB88-vdW": [-0.24, 0.99, 3.2, 5.0, 6.3], "RPBE": [0.0, 0.82, 5.0, 6.5, 7.5], "bonds_at_the_saddle": "N–Si 2.52 Å", "log10_prefactor": 13.8}, {"step": "N(CH3)2* → CH3NCH2* + H*", "times": "3", "rev-vdW-DF2": [-1.29, 0.78, 5.8, 7.1, 7.9], "r²SCAN+rVV10": [-1.33, 0.81, 5.5, 6.8, 7.7], "optB88-vdW": [-1.24, 0.8, 5.6, 6.8, 7.7], "RPBE": [-1.05, 0.86, 4.9, 6.3, 7.3], "bonds_at_the_saddle": "C–H 1.84 Å", "log10_prefactor": 13.9}, {"step": "CH3NCH2* → CH3NCH2(g)", "times": "3", "rev-vdW-DF2": [2.88, 2.88, -12.1, -6.9, -3.2], "r²SCAN+rVV10": [3.06, 3.06, -14.1, -8.5, -4.6], "optB88-vdW": [2.79, 2.79, -11.2, -6.1, -2.6], "RPBE": [1.59, 1.59, 1.5, 4.4, 6.4], "log10_prefactor": 18.4}, {"step": "2 H* → H2*", "times": "6", "rev-vdW-DF2": [2.3, 2.41, -12.1, -7.6, -4.4], "r²SCAN+rVV10": [2.49, 2.59, -14.1, -9.2, -5.8], "optB88-vdW": [2.28, 2.4, -12.1, -7.5, -4.4], "RPBE": [2.16, 2.29, -10.9, -6.5, -3.5], "bonds_at_the_saddle": "H–H 0.84 Å", "log10_prefactor": 13.6}, {"step": "H2* → H2(g)", "times": "6", "rev-vdW-DF2": [0.38, 0.38, 10.9, 11.4, 11.8], "r²SCAN+rVV10": [0.42, 0.42, 10.5, 11.1, 11.5], "optB88-vdW": [0.36, 0.36, 11.2, 11.7, 12.0], "RPBE": [0.17, 0.17, 13.0, 13.1, 13.1], "log10_prefactor": 14.8}]}]}, "competing_reactions": {"fastest_steps_of_each_reactant_and_ligand": {"Ti(C6H6)2*": [{"step": "Ti(C6H6)2* → Ti(cyclo[CCHCHCHCHCH])(C6H6)* + H*", "values": "as above"}, {"step": "Ti(C6H6)2* → Ti(C6H6)* + C6H6*", "rev-vdW-DF2": [-1.55, 0.71, 6.0, 7.3, 8.1], "r²SCAN+rVV10": [-1.62, 0.72, 5.9, 7.2, 8.1], "optB88-vdW": [-1.43, 0.72, 5.9, 7.2, 8.1], "RPBE": [-1.17, 0.77, 5.4, 6.7, 7.7], "bonds_at_the_saddle": "Ti–C 2.39 Å", "log10_prefactor": 13.5}, {"step": "Ti(C6H6)2* → Ti(C6H6)2(g)", "rev-vdW-DF2": [2.57, 2.57, -8.5, -3.7, -0.4], "r²SCAN+rVV10": [2.69, 2.69, -9.8, -4.8, -1.3], "optB88-vdW": [2.52, 2.52, -7.9, -3.3, 0.0], "RPBE": [0.5, 0.5, 13.0, 13.1, 13.1], "log10_prefactor": 18.9}], "SiH3N(CH3)2*": [{"step": "SiH3N(CH3)2* → SiH2N(CH3)2* + H*", "values": "as above"}, {"step": "SiH3N(CH3)2* → N(CH3)2* + SiH3*", "rev-vdW-DF2": [-0.5, 0.6, 7.1, 8.2, 8.9], "r²SCAN+rVV10": [-0.51, 0.73, 5.7, 7.0, 8.0], "optB88-vdW": [-0.42, 0.6, 7.2, 8.2, 9.0], "RPBE": [-0.2, 0.66, 6.5, 7.7, 8.5], "bonds_at_the_saddle": "N–Si 3.19 Å", "log10_prefactor": 13.5}, {"step": "SiH3N(CH3)2* → SiH3N(CH3)2(g)", "rev-vdW-DF2": [3.05, 3.05, -12.8, -7.3, -3.4], "r²SCAN+rVV10": [3.24, 3.24, -14.9, -9.0, -4.8], "optB88-vdW": [2.97, 2.97, -12.0, -6.6, -2.8], "RPBE": [1.79, 1.79, 0.5, 3.8, 6.0], "log10_prefactor": 19.5}], "C6H6*": [{"step": "C6H6* → cyclo[CCHCHCHCHCH]* + H*", "rev-vdW-DF2": [-0.83, 0.98, 4.3, 5.8, 6.9], "r²SCAN+rVV10": [-0.83, 1.08, 3.2, 4.9, 6.1], "optB88-vdW": [-0.74, 1.1, 3.0, 4.7, 6.0], "RPBE": [-0.62, 1.13, 2.6, 4.4, 5.7], "bonds_at_the_saddle": "C–H 1.58 Å", "log10_prefactor": 14.4}, {"step": "C6H6* → C6H6(g)", "values": "as above"}]}, "the_precursor_alone": {"about": "One dose and purge of the precursor on the clean face at 400 °C, in rev-vdW-DF2's simulation.", "gases_given_off_less_taken_up_per_nm2": {"C6H6(g)": 13, "Ti(C6H6)2(g)": -7.5, "H2(g)": 2.2}, "left_on_each_nm2": {"Ti*": 4.2, "cyclo[CCCCHCHCH]*": 2.1, "H*": 2.1}, "one_of_its_routes": "Ti(C6H6)2(g) → Ti* + 2 C6H6(g)", "steps": [{"step": "Ti(C6H6)2(g) → Ti(C6H6)2*", "values": "as above"}, {"step": "Ti(C6H6)2* → Ti(cyclo[CCHCHCHCHCH])(C6H6)* + H*", "values": "as above"}, {"step": "Ti(cyclo[CCHCHCHCHCH])(C6H6)* → Ti(C6H6)* + cyclo[CCHCHCHCHCH]*", "values": "as above"}, {"step": "Ti(C6H6)* → Ti* + C6H6*", "times": "2", "values": "as above"}, {"step": "C6H6* → C6H6(g)", "times": "2", "values": "as above"}, {"step": "Ti* + cyclo[CCHCHCHCHCH]* → Ti(cyclo[CCHCHCHCHCH])*", "values": "as above"}, {"step": "Ti(cyclo[CCHCHCHCHCH])* + H* → Ti(C6H6)*", "values": "as above"}]}, "by_thermodynamics": {"about": "Each reactant's most favourable overall reaction by itself or with the film, whatever its rate, among the calculated solids and this network's gases, by rev-vdW-DF2's free energy at 300 °C.", "Ti(C6H6)2": {"reaction": "68/5 Ti5Si3(s) + Ti(C6H6)2(g) → 51/5 Ti5Si4(s) + 6 TiH2(s) + 12 TiC(s)", "electronic energy, and free energy at 200, 300 and 400 °C with each gas at 1 bar, in eV": {"rev-vdW-DF2": [-21.65, -20.61, -20.17, -19.71], "r²SCAN+rVV10": [-22.69, -21.65, -21.21, -20.75], "optB88-vdW": [-22.56, -21.52, -21.08, -20.62], "RPBE": [-13.92, -12.88, -12.44, -11.98]}, "agreement": "The functionals agree on the sign at 300 °C, where they differ by up to 8.77 eV, or 47% of its mean size."}, "SiH3N(CH3)2": {"reaction": "7 Ti5Si3(s) + SiH3N(CH3)2(g) → 11/2 Ti5Si4(s) + 9/2 TiH2(s) + 2 TiC(s) + TiN(s)", "electronic energy, and free energy at 200, 300 and 400 °C with each gas at 1 bar, in eV": {"rev-vdW-DF2": [-9.8, -8.61, -8.28, -7.93], "r²SCAN+rVV10": [-10.08, -8.89, -8.56, -8.21], "optB88-vdW": [-10.1, -8.92, -8.58, -8.24], "RPBE": [-6.18, -4.99, -4.66, -4.31]}, "agreement": "The functionals agree on the sign at 300 °C, where they differ by up to 3.92 eV, or 52% of its mean size."}}, "decomposition_in_the_gas": {"method": "Single points in Gaussian bases in our DFT code, on PBE0-D3(BJ) structures, for the single steps that a search with the learned potential OrbMol-v2 found likeliest. Saddles have transition-state theory's rates, and bonds that break without one a ceiling, from rejoining at every collision. The rates are for 10 Pa of the vapour in 100 Pa of N2, and are forward ones alone, so less is lost where the products rejoin. Surfaces, chains and routes of several steps aren't counted, and can be far faster. Against 5 measured rates of silanes' and aluminium alkyls' eliminations at high pressure, the rates were off by a mean factor of 18.1 in ωB97M-V, 19.8 in PBE0-D3(BJ) and 86.0 in r²SCAN-D4. As free-energy barriers, in ωB97M-V, 8 differences between them of over 0.2 eV (0.68 on average) were 29% off, and 100% had the right sign. So ωB97M-V missed our pass mark (tenfold, with differences under 50% off and 85% right in sign). No transition metal's rate was checked, nor the slowing at low pressure. These rates aren't in the simulation.", "Ti(C6H6)2": {"fastest_at_400_°C": "Ti(C6H6)2 → Ti(C6H6) + C6H6", "doubts": ["Some of these results are doubtful; see the notes after them."], "log10 of a ceiling on the calculated channels' forward rate per second at 200, 300 and 400 °C": {"ωB97M-V": [-10.7, -5.3, -1.5], "PBE0-D3(BJ)": [-13.1, -7.3, -3.2], "r²SCAN-D4": [-14.2, -8.2, -4.0], "ωB97M(2)": [-18.5, -11.7, -7.0], "CCSD(T)": [-18.9, -12.1, -7.3]}, "notes_on_the_results": {"doubts": ["The fastest channel, Ti(C6H6)2 → Ti(C6H6) + C6H6, needs a change of spin, so its real rate may be lower by many powers of ten.", "ωB97M-V's energy of Ti(C6H6)2 → Ti(C6H6) + C6H6 is 75 kJ/mol below CCSD(T)'s 360 (both electronic), so the main value is unsure.", "The energy of Ti(C6H6)2 → Ti(C6H6) + C6H6 by ωB97M(2) lies 39 kJ/mol outside the other functionals' 286 to 318 (all electronic). Either side may be wrong."]}}, "SiH3N(CH3)2": {"fastest_at_400_°C": "SiH3N(CH3)2 → SiHN(CH3)2 + H2", "log10 of the calculated channels' forward rate per second at 200, 300 and 400 °C": {"ωB97M-V": [-14.8, -9.8, -6.3], "PBE0-D3(BJ)": [-13.4, -8.7, -5.3], "r²SCAN-D4": [-12.9, -8.3, -4.9], "ωB97M(2)": [-15.8, -10.6, -7.0], "CCSD(T)": [-15.0, -10.0, -6.5]}}}}, "simulated_growth": {"about": "Simulated every 25 °C. Growth is the metal's atoms a nm² in the last cycle, and counts from 0.15. It's unlimited, as in chemical vapour deposition, if it's over 30 or if a dose of the precursor by itself still deposits over a quarter as much after 200 to 1,900 s of it, on the shared steps, which lack any traps or routes that this cycle's add. That deposit may then still be changing, by tenfold or more. What one reactant deposits otherwise is named at about that share, and etching is a net loss of the metal. Such rates assume an endless supply of gas. Self-limited growth needn't be saturated, since the cycle may clear the residues that stop a reactant by itself. A window is where growth is self-limited, the metal's share of the deposit is within 9 at.% of the film's, the precursor doesn't go on depositing with its residues, and no foreign solid is named. One is named only if it's favoured at the end of every dose (in unlimited growth, of the precursor's), among the elements and the incomplete set of compounds, nearly all binary, that were calculated. The face also has to hold over one atom a nm² of each of its foreign elements, even if only in whole ligands, so a solid may be favoured within a window too. Of several, the one that gains most for each of its atoms is named, though another may be more stable. All four functionals put every checked deposition from a halide, a carbonyl or RuO4 too far uphill, by about half of its enthalpy's mean size, so a lack of growth, or etching, may be false even where they agree.", "doubt": "Any metal from the precursor by itself grows at this compound face's rates, though it would soon cover the face, so such growth may be false. The precursor's carbon has no sink in the model's main runs, so any that stays shuts the face, and limits the growth by assumption. A lack of deposition by the precursor alone, or a window's upper end, is therefore no sign that it's stable. In the other limit, if its carbon can also become graphite with no barrier, which may be too easy, the precursor alone still stops up to 650 °C in rev-vdW-DF2. Other residues, or fragments that don't reach bare C, can still shut the face, so that is no sign of stability either. ", "rev-vdW-DF2": {"outcomes": {"50 to 125 °C": "no growth of Ti5Si3, with solid TiH2 favoured", "150 to 200 °C": "no growth of Ti5Si3", "225 to 275 °C": "no growth of Ti5Si3, with solid Si3N4 favoured", "300 to 650 °C": "no growth of Ti5Si3, with solid SiC favoured"}, "°C": [100, 150, 200, 250, 300, 350, 400], "Ti in a cycle": [0, 0, 0, 0, 0, 0, 0], "Si in a cycle": [0, 0, 0, 0, 0, 0, 0], "Ti from the precursor alone, with no sink for its carbon": [0, 0, 0, 0.025, 0, 0, 0], "Ti from the precursor alone, if its residues can form solids, and its carbon graphite, with no barrier": [0, 0, 0, 0.025, 0, 0, 0], "still_changing_in_the_last_cycle": "175 to 200 °C", "C left in broken ligands by its first dose": [8.9, 8.9, 8.9, 9.3, 12, 13, 13], "at_400_°C_where_the_cycles_give_no_growth": {"left_on_each_nm2": {"Si*": 17, "H*": 2.1, "C*": 1.8, "cyclo[CCCCHCHCH]*": 1.1}}}, "r²SCAN+rVV10": {"outcomes": {"50 to 150 °C": "no growth of Ti5Si3, with solid TiH2 favoured", "175 to 250 °C": "no growth of Ti5Si3", "275 to 325 °C": "no growth of Ti5Si3, with solid Si3N4 favoured", "350 to 650 °C": "no growth of Ti5Si3, with solid SiC favoured"}, "°C": [100, 150, 200, 250, 300, 350, 400], "Ti in a cycle": [0, 0, 0, 0, 0, 0, 0], "Si in a cycle": [0, 0, 0.0069, 0, 0, 0, 0], "Ti from the precursor alone, with no sink for its carbon": [0, 0, 0, 0, 0, 0], "Ti from the precursor alone, if its residues can form solids, and its carbon graphite, with no barrier": [0, 0, 0, 0, 0, 0], "C left in broken ligands by its first dose": [8.9, 8.9, 8.9, 8.9, 9.8, 12, 12], "at_400_°C_where_the_cycles_give_no_growth": {"left_on_each_nm2": {"Si*": 17, "H*": 2.1, "cyclo[CCCCHCHCH]*": 1.9, "CH3NCH*": 0.57}}}, "optB88-vdW": {"outcomes": {"50 to 125 °C": "no growth of Ti5Si3, with solid TiH2 favoured", "150 to 225 °C": "no growth of Ti5Si3", "250 °C": "no growth of Ti5Si3, with solid Si3N4 favoured", "275 to 650 °C": "no growth of Ti5Si3, with solid SiC favoured"}, "°C": [100, 150, 200, 250, 300, 350, 400], "Ti in a cycle": [0, 0, 0, 0, 0, 0, 0], "Si in a cycle": [0, 0, 0.046, 0, 0, 0, 0], "Ti from the precursor alone, with no sink for its carbon": [0, 0, 0, 0.025, 0, 0, 0], "Ti from the precursor alone, if its residues can form solids, and its carbon graphite, with no barrier": [0, 0, 0, 0.025, 0, 0, 0], "still_changing_in_the_last_cycle": "175 to 200 °C", "C left in broken ligands by its first dose": [8.9, 8.9, 9.1, 11, 12, 12, 13], "at_400_°C_where_the_cycles_give_no_growth": {"left_on_each_nm2": {"Si*": 17, "H*": 2.1, "cyclo[CCCCHCHCH]*": 1.4, "C*": 1.3}}}, "RPBE": {"outcomes": {"50 °C": "no growth of Ti5Si3", "75 °C": "no growth of Ti5Si3, with solid TiH2 favoured", "100 to 350 °C": "no growth of Ti5Si3", "375 to 400 °C": "no growth of Ti5Si3, with solid SiC favoured", "425 to 475 °C": "no growth of Ti5Si3, with solid C favoured", "500 to 650 °C": "no growth of Ti5Si3, with solid SiC favoured"}, "°C": [100, 150, 200, 250, 300, 350, 400], "Ti in a cycle": [0, 0, 0, 0, 0, 0, 0], "Si in a cycle": [0, 0.0052, 0.017, 0, 0, 0, 0], "Ti from the precursor alone, with no sink for its carbon": [0.052, 0.55, 0.098, 0.027, 0, 0, 0], "Ti from the precursor alone, if its residues can form solids, and its carbon graphite, with no barrier": [0.052, 0.55, 0.098, 0.027, 0, 0, 0.01], "still_changing_in_the_last_cycle": "125 and 200 to 225 °C", "C left in broken ligands by its first dose": [9.3, 6.5, 6.5, 6.9, 7.6, 8.8, 8.8], "at_400_°C_where_the_cycles_give_no_growth": {"left_on_each_nm2": {"Si*": 14, "H*": 2.1, "C*": 1.5, "cyclo[CCCCHCHCH]*": 1.0}}}, "rev-vdW-DF2, if every adsorbate crowds every other": {"50 to 200 °C": "no growth of Ti5Si3, with solid TiH2 favoured", "225 to 350 °C": "no growth of Ti5Si3", "375 to 475 °C": "no growth of Ti5Si3, with solid SiC favoured", "500 °C": "no growth of Ti5Si3", "525 to 625 °C": "no growth of Ti5Si3; the precursor by itself deposits more if its residues can form Ti8C5", "650 °C": "no growth of Ti5Si3"}}, "one_simulated_cycle": {"about": "Cycle 100 of rev-vdW-DF2's simulation at 400 °C, on each nm². Only the largest amounts are given.", "doses": [{"dose": "Ti(C6H6)2", "gases_given_off_less_taken_up": {}, "left_after_its_purge": {"Si*": 17, "H*": 2.1, "C*": 1.8, "cyclo[CCCCHCHCH]*": 1.2, "CHCHCC*": 0.47, "CHCC*": 0.39}, "change_in_solids": {}}, {"dose": "SiH3N(CH3)2", "gases_given_off_less_taken_up": {}, "left_after_its_purge": {"Si*": 17, "H*": 2.1, "C*": 1.8, "cyclo[CCCCHCHCH]*": 1.1, "CHCHCC*": 0.47, "CHCC*": 0.39}, "change_in_solids": {}}]}, "simulated_window_up_to_400_°C": {"rev-vdW-DF2": "none", "r²SCAN+rVV10": "none", "optB88-vdW": "none", "RPBE": "none", "agreement": "No functional has one.", "rev-vdW-DF2, if every adsorbate crowds every other": "none"}}